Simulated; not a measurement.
{"formula": "CrNi6In", "space_group": "P4/mmm", "property": "orbital make-up of the electronic states", "method": {"name": "r²SCAN, with Löwdin's projections of the states", "program": "our DFT code", "known_error": "In our tests on 61 crystals, our DFT code and VASP agreed within 0.05 eV on a centre and 1 point on a share nine times in ten, but another choice of orbitals often changes a share by 10 to 60% of itself, and typically moves a centre by 0.1 eV, or by 0.3 for an early metal's d and 0.7 for a metal's p."}, "notes": ["Our DFT code projects the states on free atoms' orbitals, made orthogonal by Löwdin's method, and our own script averages over energy, so counts and shares are approximate.", "A shell's centre is the mean energy of the middle 80% of its filled states, over all its element's atoms, and its marks are the means around their 10% and 90% points. Its count includes its share of the bonds, so a formally empty shell has one too.", "Energies are from the Fermi level, and states are counted down to −12 eV, or −17 for Cr 3d, In 5s and In 5p. A shell may have gaps between its marks, so its centre is a mean and needn't be a level. Weight in a distant band can pull a mark far out, and the centre too.", "Densities of states are of both spins, and are converged to about 5%, except beside narrow peaks and in dips. Those at the Fermi level are averaged over about 0.1 eV, so beside a steep edge they take in its tail.", "The rest of the states lies in shells that aren't named, such as most elements' outer s, or in no orbital, as between the atoms. Most metals' empty p shells aren't projected on, so their neighbours' counts and shares take in part of that weight.", "These states are calculated without spin–orbit coupling, which would split In 5p.", "The remaining notes are on the crystal's structure and ground state.", "r²SCAN puts the magnetic metals Cr, Fe and Co too low in energy beside many of their compounds, so one that has been made can seem unstable, most of all where that element is among its competing phases.", "r²SCAN can give a metal moments that are too large, or that the real one lacks, and can choose the wrong order."], "caution": "The crystal's structure or ground state is in some doubt; see the notes after the results.", "values": {"filled_shells": {"Cr 3d": {"electrons_per_atom": 5.1, "centre_eV": -2.53, "lower_mark_eV": -4.5, "upper_mark_eV": -0.5}, "Ni 3d": {"electrons_per_atom": 8.9, "centre_eV": -1.93, "lower_mark_eV": -3.6, "upper_mark_eV": -0.6}, "In 5s": {"electrons_per_atom": 1.3, "centre_eV": -6.82, "lower_mark_eV": -9.4, "upper_mark_eV": -2.4}, "In 5p": {"electrons_per_atom": 2.5, "centre_eV": -4.14, "lower_mark_eV": -7.3, "upper_mark_eV": -1.7}}, "states_at_the_fermi_level_per_eV_per_atom": 0.99, "mean_states_per_eV_per_atom_in_ranges_from_the_fermi_level": {"−1.5 to 0 eV": 1.91, "−0.3 to 0 eV": 1.12, "0 to 0.3 eV": 0.77, "0 to 1.5 eV": 0.64}, "shares_at_the_fermi_level_percent": {"Ni 3d": 77, "Cr 3d": 16, "In 5p": 2, "the rest": 4}, "states_at_the_fermi_level_per_eV_per_atom_of_its_element": {"Cr 3d": 1.29, "Ni 3d": 1.01, "In 5s": 0.031, "In 5p": 0.17}}, "structure": {"cell": {"a": 3.611, "c": 7.206}, "sites": [["Cr", "1a", 0, 0, 0], ["Ni", "1c", 0.5, 0.5, 0], ["Ni", "1d", 0.5, 0.5, 0.5], ["Ni", "4i", 0, 0.5, 0.2339], ["In", "1b", 0, 0, 0.5]], "relaxed_in": "r²SCAN", "starting_structure": "a calculated one, made by putting other elements into a structure from the Materials Project or the Crystallography Open Database and relaxing it with the learned potential PET-OMat"}, "ground_state": {"method": "r²SCAN", "program": "our DFT code", "energy_above_hull_meV_per_atom": 48, "magnetic_order": "ferrimagnetic", "kind_of_order_is_decided_in_this_method": false}, "notes_on_the_results": {"notes": ["Within 1.5 eV of the Fermi level the density of states, per eV and atom and averaged over about 0.1 eV, is highest (2.60) at the lower end of that range. Within 1.5 eV of the Fermi level it is lowest (0.45) at +0.60 eV.", "The remaining notes are on the crystal's structure and ground state.", "The magnetic order is undecided, since the lowest states are too close to rank with confidence."]}, "run_times": {"this_property": ["Our DFT code, r²SCAN single point with density of states (8 atoms, 500 k-points, 2,916-point k-mesh for the density of states, spin-polarised): 42 s on 16 vCPUs (AMD EPYC)."]}}